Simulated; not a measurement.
{"series": "Responses to fields and strains: Hf0.5Zr0.5O2 with 2 X on cation sites and 4 Nb on cation sites, in a cell of 32 formula units, stress-free", "what_changes": "the element X", "about": "These values are gathered from the members' own records, and the series may have further members that aren't given here. A pair of members is compared in the methods that have both. The methods disagree on it if two put it in opposite orders, each by more than any stated margin, and it's otherwise too close to tell if one is within that margin. Signs are counted likewise. A percentage is null where the mean size is within the margin. Agreement between methods doesn't show that they're right.", "quantities": [{"quantity": "the polar phase's mean static permittivity", "methods_and_checks": ["DFT, for one domain at 0 K, from structures that the learned potential PET-MAD proposed. Each functional has its own relaxations. Against measurements, the static permittivity of stress-free cells in r²SCAN+rVV10 had errors of −31 to +145% (8 values) in HfO2 and its alloys and −11 to +27% (6 values) in ZrO2 and its alloys."], "members": [{"member": "Mg", "r²SCAN+rVV10": 24.9, "r²SCAN": 25.9, "PBEsol": 26.2, "LDA": 24.4, "HSE06": 25.2}, {"member": "Ca", "r²SCAN+rVV10": 25.4, "r²SCAN": 26.7, "PBEsol": 26.8, "LDA": 24.8, "HSE06": 26.3}, {"member": "Sr", "r²SCAN+rVV10": 27.5, "r²SCAN": 29.1, "PBEsol": 29.0, "LDA": 26.8, "HSE06": 28.6}, {"member": "Ba", "r²SCAN+rVV10": 26.6, "r²SCAN": 28.2, "PBEsol": 28.2, "LDA": 25.8, "HSE06": 28.3}], "agreement": {"margin": 0.3, "all methods": {"on_each_member's_sign": {"agree": 4, "disagree": 0}, "on_each_pair's_order": {"agree": 5, "disagree": 0, "too_close_to_tell": 1}}, "r²SCAN against r²SCAN+rVV10": {"on_each_member's_sign": {"agree": 4, "disagree": 0}, "on_each_pair's_order": {"agree": 6, "disagree": 0}, "mean_difference": 1.38, "mean_absolute_difference_as_percent_of_the_mean_size": 5.3, "mean_absolute_difference_in_changes_between_members_as_percent_of_their_mean_size": 23.3}, "PBEsol against r²SCAN+rVV10": {"on_each_member's_sign": {"agree": 4, "disagree": 0}, "on_each_pair's_order": {"agree": 6, "disagree": 0}, "mean_difference": 1.45, "mean_absolute_difference_as_percent_of_the_mean_size": 5.6, "mean_absolute_difference_in_changes_between_members_as_percent_of_their_mean_size": 11.1}, "LDA against r²SCAN+rVV10": {"on_each_member's_sign": {"agree": 4, "disagree": 0}, "on_each_pair's_order": {"agree": 6, "disagree": 0}, "mean_difference": -0.65, "mean_absolute_difference_as_percent_of_the_mean_size": 2.5, "mean_absolute_difference_in_changes_between_members_as_percent_of_their_mean_size": 11.1}, "HSE06 against r²SCAN+rVV10": {"on_each_member's_sign": {"agree": 4, "disagree": 0}, "on_each_pair's_order": {"agree": 5, "disagree": 0, "too_close_to_tell": 1}, "mean_difference": 1.0, "mean_absolute_difference_as_percent_of_the_mean_size": 3.8, "mean_absolute_difference_in_changes_between_members_as_percent_of_their_mean_size": 48.9}}}, {"quantity": "the polar phase's e33, in C/m²", "methods_and_checks": ["DFT, for one domain at 0 K, from structures that the learned potential PET-MAD proposed. Each functional has its own relaxations. Signs are for an axis along the polarisation, as counted from the fluorite structure. This quantity wasn't checked against measurements in HfO2 or ZrO2."], "members": [{"member": "Mg", "r²SCAN+rVV10": -1.57, "r²SCAN": -1.52, "PBEsol": -1.47, "LDA": -1.61, "HSE06": -1.55}, {"member": "Ca", "r²SCAN+rVV10": -1.7, "r²SCAN": -1.61, "PBEsol": -1.58, "LDA": -1.78, "HSE06": -1.69}, {"member": "Sr", "r²SCAN+rVV10": -1.26, "r²SCAN": -1.25, "PBEsol": -1.18, "LDA": -1.27, "HSE06": -1.42}, {"member": "Ba", "r²SCAN+rVV10": -1.48, "r²SCAN": -1.61, "PBEsol": -1.52, "LDA": -1.51, "HSE06": -2.07}], "agreement": {"margin": 0.015, "all methods": {"on_each_member's_sign": {"agree": 4, "disagree": 0}, "on_each_pair's_order": {"agree": 4, "disagree": 2}}, "r²SCAN against r²SCAN+rVV10": {"on_each_member's_sign": {"agree": 4, "disagree": 0}, "on_each_pair's_order": {"agree": 4, "disagree": 1, "too_close_to_tell": 1}, "mean_difference": 0.005, "mean_absolute_difference_as_percent_of_the_mean_size": 4.7, "mean_absolute_difference_in_changes_between_members_as_percent_of_their_mean_size": 49.6}, "PBEsol against r²SCAN+rVV10": {"on_each_member's_sign": {"agree": 4, "disagree": 0}, "on_each_pair's_order": {"agree": 5, "disagree": 1}, "mean_difference": 0.065, "mean_absolute_difference_as_percent_of_the_mean_size": 5.7, "mean_absolute_difference_in_changes_between_members_as_percent_of_their_mean_size": 35.5}, "LDA against r²SCAN+rVV10": {"on_each_member's_sign": {"agree": 4, "disagree": 0}, "on_each_pair's_order": {"agree": 6, "disagree": 0}, "mean_difference": -0.04, "mean_absolute_difference_as_percent_of_the_mean_size": 2.7, "mean_absolute_difference_in_changes_between_members_as_percent_of_their_mean_size": 15.6}, "HSE06 against r²SCAN+rVV10": {"on_each_member's_sign": {"agree": 4, "disagree": 0}, "on_each_pair's_order": {"agree": 4, "disagree": 2}, "mean_difference": -0.18, "mean_absolute_difference_as_percent_of_the_mean_size": 13.0, "mean_absolute_difference_in_changes_between_members_as_percent_of_their_mean_size": 141.8}}}, {"quantity": "the polar phase's d33 with its plane clamped, in pm/V", "methods_and_checks": ["DFT, for one domain at 0 K, from structures that the learned potential PET-MAD proposed. Each functional has its own relaxations. Signs are for an axis along the polarisation, as counted from the fluorite structure. This quantity wasn't checked against measurements in HfO2 or ZrO2."], "members": [{"member": "Mg", "r²SCAN+rVV10": -4.19, "r²SCAN": -4.03, "PBEsol": -4.07, "LDA": -4.3, "HSE06": -4.04}, {"member": "Ca", "r²SCAN+rVV10": -4.79, "r²SCAN": -4.54, "PBEsol": -4.59, "LDA": -5.02, "HSE06": -4.69}, {"member": "Sr", "r²SCAN+rVV10": -3.32, "r²SCAN": -3.33, "PBEsol": -3.23, "LDA": -3.3, "HSE06": -3.75}, {"member": "Ba", "r²SCAN+rVV10": -4.53, "r²SCAN": -5.1, "PBEsol": -4.89, "LDA": -4.53, "HSE06": -6.9}], "agreement": {"margin": 0.05, "all methods": {"on_each_member's_sign": {"agree": 4, "disagree": 0}, "on_each_pair's_order": {"agree": 5, "disagree": 1}}, "r²SCAN against r²SCAN+rVV10": {"on_each_member's_sign": {"agree": 4, "disagree": 0}, "on_each_pair's_order": {"agree": 5, "disagree": 1}, "mean_difference": -0.0425, "mean_absolute_difference_as_percent_of_the_mean_size": 5.9, "mean_absolute_difference_in_changes_between_members_as_percent_of_their_mean_size": 55.4}, "PBEsol against r²SCAN+rVV10": {"on_each_member's_sign": {"agree": 4, "disagree": 0}, "on_each_pair's_order": {"agree": 5, "disagree": 1}, "mean_difference": 0.0125, "mean_absolute_difference_as_percent_of_the_mean_size": 4.6, "mean_absolute_difference_in_changes_between_members_as_percent_of_their_mean_size": 36.0}, "LDA against r²SCAN+rVV10": {"on_each_member's_sign": {"agree": 4, "disagree": 0}, "on_each_pair's_order": {"agree": 6, "disagree": 0}, "mean_difference": -0.08, "mean_absolute_difference_as_percent_of_the_mean_size": 2.1, "mean_absolute_difference_in_changes_between_members_as_percent_of_their_mean_size": 18.1}, "HSE06 against r²SCAN+rVV10": {"on_each_member's_sign": {"agree": 4, "disagree": 0}, "on_each_pair's_order": {"agree": 5, "disagree": 1}, "mean_difference": -0.638, "mean_absolute_difference_as_percent_of_the_mean_size": 18.1, "mean_absolute_difference_in_changes_between_members_as_percent_of_their_mean_size": 170.3}}}, {"quantity": "the tetragonal phase's mean static permittivity", "methods_and_checks": ["DFT, for one domain at 0 K, from structures that the learned potential PET-MAD proposed. Each functional has its own relaxations. Against measurements, the static permittivity of stress-free cells in r²SCAN+rVV10 had errors of −31 to +145% (8 values) in HfO2 and its alloys and −11 to +27% (6 values) in ZrO2 and its alloys."], "members": [{"member": "Mg", "note": "In every method the tetragonal cell has distorted with the cell's own period, and only 31 to 65% of the Hf and Zr that could have eight bonds keep them. That can halve its permittivity.", "r²SCAN+rVV10": 44.4, "r²SCAN": 40.0, "PBEsol": 44.7, "LDA": 41.6, "HSE06": 32.1}, {"member": "Ca", "note": "No value in r²SCAN+rVV10. It relaxed to a structure nearer to the polar phase."}, {"member": "Sr", "note": "In every method the tetragonal cell has distorted with the cell's own period, and only 31 to 35% of the Hf and Zr that could have eight bonds keep them. That can halve its permittivity.", "r²SCAN+rVV10": 36.9, "r²SCAN": 38.0, "HSE06": 37.7}, {"member": "Ba", "note": "In every method the tetragonal cell has distorted with the cell's own period, and only 4 to 35% of the Hf and Zr that could have eight bonds keep them. That can halve its permittivity. In r²SCAN+rVV10 the tetragonal cell would deform if it were wholly free, so its permittivity is only that of a held cell. The other methods weren't tested for that.", "PBEsol": 36.6, "LDA": 32.3, "HSE06": 27.5}]}, {"quantity": "the monoclinic phase's mean static permittivity", "methods_and_checks": ["DFT, for one domain at 0 K, from structures that the learned potential PET-MAD proposed. Each functional has its own relaxations. Against measurements, the static permittivity of stress-free cells in r²SCAN+rVV10 had errors of −31 to +145% (8 values) in HfO2 and its alloys and −11 to +27% (6 values) in ZrO2 and its alloys."], "members": [{"member": "Mg", "r²SCAN+rVV10": 19.8, "r²SCAN": 20.2, "PBEsol": 20.8, "LDA": 19.6, "HSE06": 19.6}, {"member": "Ca", "r²SCAN+rVV10": 19.8, "r²SCAN": 20.3, "PBEsol": 20.8, "LDA": 19.6, "HSE06": 19.6}, {"member": "Sr", "r²SCAN+rVV10": 20.5, "r²SCAN": 21.1, "PBEsol": 21.4, "LDA": 20.1, "HSE06": 20.6}, {"member": "Ba", "note": "In r²SCAN+rVV10, r²SCAN and HSE06 the monoclinic cell lies 26 to 28% of the way from the pure phase to the tetragonal phase, so its permittivity can be far from an undistorted one's.", "r²SCAN+rVV10": 22.1, "r²SCAN": 22.6, "PBEsol": 23.0, "LDA": 22.0, "HSE06": 22.0}], "agreement": {"margin": 0.2, "all methods": {"on_each_member's_sign": {"agree": 4, "disagree": 0}, "on_each_pair's_order": {"agree": 5, "disagree": 0, "too_close_to_tell": 1}}, "r²SCAN against r²SCAN+rVV10": {"on_each_member's_sign": {"agree": 4, "disagree": 0}, "on_each_pair's_order": {"agree": 5, "disagree": 0, "too_close_to_tell": 1}, "mean_difference": 0.5, "mean_absolute_difference_as_percent_of_the_mean_size": 2.4, "mean_absolute_difference_in_changes_between_members_as_percent_of_their_mean_size": 7.9}, "PBEsol against r²SCAN+rVV10": {"on_each_member's_sign": {"agree": 4, "disagree": 0}, "on_each_pair's_order": {"agree": 5, "disagree": 0, "too_close_to_tell": 1}, "mean_difference": 0.95, "mean_absolute_difference_as_percent_of_the_mean_size": 4.6, "mean_absolute_difference_in_changes_between_members_as_percent_of_their_mean_size": 5.3}, "LDA against r²SCAN+rVV10": {"on_each_member's_sign": {"agree": 4, "disagree": 0}, "on_each_pair's_order": {"agree": 5, "disagree": 0, "too_close_to_tell": 1}, "mean_difference": -0.225, "mean_absolute_difference_as_percent_of_the_mean_size": 1.1, "mean_absolute_difference_in_changes_between_members_as_percent_of_their_mean_size": 11.8}, "HSE06 against r²SCAN+rVV10": {"on_each_member's_sign": {"agree": 4, "disagree": 0}, "on_each_pair's_order": {"agree": 5, "disagree": 0, "too_close_to_tell": 1}, "mean_difference": -0.1, "mean_absolute_difference_as_percent_of_the_mean_size": 0.7, "mean_absolute_difference_in_changes_between_members_as_percent_of_their_mean_size": 13.2}}}]}